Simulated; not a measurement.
{"formula": "C16H12CoN8", "space_group": "P-1", "property": "relaxed structure and formation energy", "method": {"name": "r²SCAN+rVV10", "program": "dft", "known_error": "On molecular and organic crystals with hydrogen in our tests, none with a Hubbard U, it put 14 formation energies 0.1 eV per atom below their measured enthalpies, and made volumes 5% too small, on average. Its competing phases and elements may have used one too. Put on one zero, their energies agreed within 0.13 meV per atom in nine of ten, but about one magnetic run in fifty ended in another state."}, "notes": ["A learned potential took the relaxation's first steps, and DFT finished it. No distortion of lower symmetry was looked for, except any that an order of spins or orbitals brings, so the crystal may be unstable against one.", "The hull is built from a list of measured and predicted phases of these elements, in the same method. Most of those were relaxed by a learned potential and then loosely by DFT, which in a few left the potential's cell as it was.", "In our tests the cohesive energies of 22 transition metals missed by 0.4 eV per atom on average, and a compound carries its elements' errors in proportion.", "The formation energy leaves out zero-point energy, which matters with so much hydrogen, and in our tests those of compounds rich in N–H bonds lay 0.06 to 0.19 eV per atom below their measured enthalpies.", "An organic compound can lie far above the hull and still keep, since its bonds change only over high barriers.", "The groups are judged by their atoms' distances, and leave out bonds to metals.", "A label such as C1 counts that element's sites, in the structure's order.", "The formation energy is relative to ferromagnetic fcc Co (lower in r²SCAN+rVV10 than its usual form), graphite, N₂ molecules and H₂ molecules.", "Our list of phases has no other structure of this formula, so none was compared.", "Its gap is called direct or indirect in the zone of the magnetic cell, which is twice as large as the crystal's primitive cell and folds its bands.", "Without a U, the gap in r²SCAN+rVV10 of a compound with moments on an open d shell can be several times too narrow.", "r²SCAN+rVV10 can choose the wrong magnetic order, or give one to a crystal that really has none."], "values": {"formation_energy_eV_per_atom": 0.05, "energy_above_hull_meV_per_atom": 222, "cohesive_energy_eV_per_atom": 5.21, "band_gap_eV": 1.44, "gap_is_direct": false, "least_direct_gap_eV": 1.45, "density_g_per_cm3": 1.61, "volume_Å3_per_atom": 10.46, "magnetic_order": "antiferromagnetic", "kind_of_order_is_decided_in_this_method": true, "net_moment_μB_per_formula_unit": 0.0, "covalent_groups_of_non_metals_per_formula_unit": {"C12H12N2": 1, "C2N3": 2}, "dimensions_of_bonding": 2, "is_polar": false, "nearest_neighbours_Å": {"N–H": 1.02, "C–H": 1.08, "C–N": 1.17, "C–C": 1.38, "Co–N": 2.06}, "neighbours": {"Co": "6 N (2 at 2.06, 2 at 2.09 and 2 at 2.17 Å) [CoN₆ octahedron, angles 86 to 94°]", "C1": "3 C (1 at 1.40, 1 at 1.41 and 1 at 1.48 Å)", "C2": "2 C at 1.39 Å and 1 N at 1.41 Å", "C3, C4, C5 and C6": "1 H at 1.08 to 1.09 Å and 2 C at 1.38 to 1.41 Å (C–C–C 120 to 122°)", "C7 and C8": "2 N at 1.17 to 1.29 Å (173 to 174° apart)", "N1": "2 H at 1.02 Å (108° apart), 1 C at 1.41 Å and 1 Co at 2.17 Å (C–N–Co 123°)", "N2 and N3": "1 C at 1.17 Å and 1 Co at 2.06 to 2.09 Å (C–N–Co 147 to 159°)", "N4": "2 C at 1.29 Å (122° apart)", "H1": "1 N at 1.02 Å", "H2": "1 N at 1.02 Å, facing 1 N at 2.16 Å (N–H···N 174°)", "H3, H4, H5 and H6": "1 C at 1.08 to 1.09 Å"}, "lowest_mixture_of_other_formulas": [{"formula": "C3H6N6", "space_group": "P2_1/c", "share_of_atoms": 0.405, "formation_energy_eV_per_atom": -0.23}, {"formula": "C", "share_of_atoms": 0.351}, {"formula": "NH3", "space_group": "P2_13", "share_of_atoms": 0.216, "formation_energy_eV_per_atom": -0.365, "structure_is_from": "the Materials Project"}, {"formula": "Co", "share_of_atoms": 0.027}], "energy_above_that_mixture_meV_per_atom": 222}, "measured": ["Measured at an unlisted temperature: a = 7.093 Å, b = 7.293 Å, c = 9.358 Å, α = 78.72°, β = 69.95° and γ = 65.17° (Inorganica Chimica Acta, 2013; COD 1513194). The relaxed volume is 6.0% smaller. In the measured cell, the relaxed fractional coordinates put every atom but H within 0.12 Å of its measured place, and every H within 0.25 Å. A measured place of H is often rough, above all where it was found with X-rays, which hardly see H and put it too near the atom that it is bonded to.", "Measured: volume 11.13 Å³/atom (293 K, diffraction)."], "structure": {"cell": {"a": 6.969, "b": 7.297, "c": 9.176, "alpha": 76.49, "beta": 69.9, "gamma": 62.5}, "sites": [["Co", "1a", 0, 0, 0], ["C", "2i", 0.0099, 0.4232, 0.4545], ["C", "2i", 0.0577, 0.1118, 0.2922], ["C", "2i", 0.1448, 0.7842, 0.6004], ["C", "2i", 0.1681, 0.6312, 0.522], ["C", "2i", 0.2083, 0.3231, 0.3407], ["C", "2i", 0.2321, 0.1719, 0.26], ["C", "2i", 0.283, 0.2707, 0.8738], ["C", "2i", 0.3217, 0.5516, 0.8991], ["N", "2i", 0.0846, 0.9493, 0.2175], ["N", "2i", 0.1943, 0.1622, 0.8906], ["N", "2i", 0.2647, 0.7139, 0.9392], ["N", "2i", 0.4034, 0.3731, 0.8464], ["H", "2i", 0.0115, 0.1257, 0.7137], ["H", "2i", 0.2477, 0.8416, 0.1907], ["H", "2i", 0.2832, 0.8279, 0.5751], ["H", "2i", 0.3277, 0.5581, 0.4378], ["H", "2i", 0.3508, 0.3603, 0.3137], ["H", "2i", 0.3901, 0.0972, 0.1747]], "relaxed_in": "r²SCAN+rVV10", "before_relaxation": {"source": "a measured one from the Crystallography Open Database", "space_group": "P-1", "cell": {"a": 7.093, "b": 7.293, "c": 9.358, "alpha": 78.72, "beta": 69.95, "gamma": 65.17}, "sites": [["Co", "1a", 0, 0, 0], ["C", "2i", 0.0115, 0.4202, 0.4548], ["C", "2i", 0.062, 0.108, 0.2914], ["C", "2i", 0.1343, 0.7932, 0.6047], ["C", "2i", 0.1587, 0.6394, 0.5252], ["C", "2i", 0.2051, 0.3222, 0.3461], ["C", "2i", 0.2301, 0.1699, 0.2649], ["C", "2i", 0.2928, 0.2661, 0.8744], ["C", "2i", 0.318, 0.555, 0.8955], ["N", "2i", 0.0882, 0.9458, 0.2113], ["N", "2i", 0.2066, 0.157, 0.8947], ["N", "2i", 0.2507, 0.7162, 0.9342], ["N", "2i", 0.4105, 0.3741, 0.8446], ["H", "2i", 0.0106, 0.122, 0.736], ["H", "2i", 0.2457, 0.8685, 0.1761], ["H", "2i", 0.251, 0.8301, 0.5881], ["H", "2i", 0.2927, 0.5741, 0.4564], ["H", "2i", 0.3216, 0.3603, 0.3273], ["H", "2i", 0.3613, 0.109, 0.1919]]}}, "notes_on_the_results": {"notes": ["Its volume ends 6% smaller than in the measured structure from which it began. The calculation leaves out thermal and zero-point expansion.", "The strongest bonds, judged by their lengths, form layers, and the shortest contact between those is N–H at 2.16 Å. Between atoms other than H it is N–N at 3.17 Å.", "Without a learned potential's first steps, DFT ends in a similar structure, which isn't clearly lower."]}, "run_times": {"relaxation_and_ground_state": ["The learned potential PET-OMat, first guess at the structure, which DFT may not use (37 atoms): 32 s on 4 vCPUs (AMD EPYC).", "r²SCAN+rVV10 single point, 42 runs: from 6 s (37 atoms, 18 k-points, light settings) to 53 s (148 atoms, 9 k-points, spin-polarised, light settings) on 16 vCPUs (AMD EPYC), summing to 13 min.", "r²SCAN+rVV10 relaxation, 11 runs (spin-polarised): from 16 s (37 atoms, 36 k-points, 2 steps) to 2.4 min (74 atoms, 30 k-points, 13 steps) on 16 vCPUs (AMD EPYC), summing to 10 min.", "r²SCAN+rVV10 single point with band energies, 3 runs (74 atoms, 60 k-points, spin-polarised): from 65 s (bands at 15 k-points) to 1.7 min (bands at 65 k-points) on 16 vCPUs (AMD EPYC), summing to 4.2 min.", "Together these used 7.3 vCPU-hours."]}}